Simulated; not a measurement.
{"material": "amorphous Zr₀.₉Si₀.₁O₁.₇₁N₀.₁₉ on monolayer WS₂", "family": "amorphous insulators on monolayer channels", "design": {"channel": "WS2", "host": "Zr", "guest": "Si", "share": 0.1, "nitrogen": 0.1}, "what": "one cell of amorphous Zr₀.₉Si₀.₁O₁.₇₁N₀.₁₉", "formula": "Zr31N6O61Si4", "method": "Quenched from the melt with the learned potential PET-MAD, which also gave the vibrations, and relaxed with its cell in r²SCAN (our DFT code). The gap with vibrations is from one snapshot, so its difference from the gap at rest is noisy. A gap is at Γ. It passes over one filled level for every 20 anions, and up to as many empty ones that are spread over fewer than ten atoms. The optical permittivity is from r²SCAN in VASP.", "check_against_measurements": {"summary": "This method failed its check, against 20 barriers for holes by photoemission on MoS₂ and WS₂ of one or more layers. A change of insulator was 1.31 eV off (root mean square), where 0.5 was allowed and predicting no change gives 1.28. The values were 1.0 eV off, and the worst, one each of TiO₂ and ZnO, 2.5 eV. Three changes of channel on silica were 0.95 eV off, against 0.57. Six conduction edges by internal photoemission were from 0.4 eV too low to 1.4 eV too high. These figures are from before hydrogen was tethered to the anions in the melt. The channel's gap, which the barrier for electrons subtracts, is unchecked, as are the density, the permittivity and the bonds.", "properties": {}}, "caveats": ["By our own rule, a cell is partly crystallised if its cations' strongest Bragg peak is over half a perfect crystal's. Glassy ones have 0.15 to 0.4 of it, and some lie between.", "The hybrid's gaps of these glasses can miss those of real films by about 2 eV either way. Silica's is 9.9 eV against a measured 8.9 (Afanas'ev and Stesmans, 2000)."], "quench_ps": 13.8, "partly_crystallised": false, "density_g_cm3": 4.821, "optical_permittivity_zz": 4.319, "gap_ev": {"r2scan": 3.719, "hse06": 4.666, "dielectric_dependent_pbe0": 5.265, "dielectric_dependent_pbe0_with_vibrations": 5.122}, "cations": {"Si": {"anions_around": 4.0, "median_bond_angstrom": 1.639}, "Zr": {"anions_around": 6.613, "median_bond_angstrom": 2.145}}, "largest_force_left_ev_angstrom": 0.056, "structure_from_learned_potential": {"lattice_angstrom": [[11.126, 0.0, 0.0], [0.0, 11.126, 0.0], [0.0, 0.0, 11.126]], "sites_fractional": [["O", 0.0351, 0.1682, 0.1086], ["O", 0.4975, 0.5737, 0.1447], ["O", 0.3377, 0.4866, 0.514], ["O", 0.185, 0.0911, 0.3118], ["Zr", 0.2234, 0.0516, 0.7471], ["Zr", 0.3694, 0.2934, 0.5157], ["N", 0.0506, 0.1089, 0.7462], ["Zr", 0.0797, 0.9434, 0.2549], ["O", 0.5765, 0.7553, 0.9985], ["O", 0.9328, 0.2673, 0.288], ["Zr", 0.2695, 0.7504, 0.1701], ["O", 0.2265, 0.1696, 0.9125], ["Zr", 0.4355, 0.5733, 0.66], ["O", 0.9207, 0.7696, 0.6087], ["O", 0.4407, 0.2104, 0.9209], ["Zr", 0.0691, 0.275, 0.6256], ["Zr", 0.0472, 0.5137, 0.7921], ["Zr", 0.996, 0.9645, 0.6181], ["O", 0.4537, 0.0946, 0.1639], ["Zr", 0.5912, 0.928, 0.1069], ["O", 0.8651, 0.5561, 0.7823], ["Zr", 0.8038, 0.4193, 0.8922], ["O", 0.4152, 0.8831, 0.4543], ["Si", 0.7252, 0.7415, 0.9796], ["O", 0.6273, 0.5282, 0.6549], ["O", 0.8803, 0.1646, 0.9476], ["O", 0.4339, 0.8539, 0.1868], ["O", 0.6104, 0.4697, 0.949], ["N", 0.435, 0.1241, 0.4121], ["N", 0.8385, 0.9789, 0.7038], ["Zr", 0.5529, 0.8628, 0.809], ["N", 0.6888, 0.2796, 0.823], ["O", 0.3088, 0.7082, 0.6284], ["Zr", 0.6644, 0.4967, 0.138], ["N", 0.4718, 0.7051, 0.7946], ["O", 0.9739, 0.4171, 0.958], ["O", 0.496, 0.9713, 0.9477], ["O", 0.0905, 0.4722, 0.6154], ["O", 0.2664, 0.5873, 0.2633], ["N", 0.9348, 0.3154, 0.7544], ["Zr", 0.3551, 0.4421, 0.1822], ["Zr", 0.458, 0.5952, 0.9532], ["Zr", 0.832, 0.1973, 0.4369], ["Si", 0.7307, 0.9374, 0.6088], ["O", 0.2351, 0.8563, 0.33], ["O", 0.1559, 0.372, 0.8353], ["O", 0.5412, 0.3432, 0.1533], ["Zr", 0.3607, 0.9943, 0.2973], ["O", 0.8455, 0.3705, 0.488], ["Zr", 0.3323, 0.3413, 0.8373], ["Zr", 0.2435, 0.8383, 0.5185], ["O", 0.8895, 0.0215, 0.2629], ["O", 0.0445, 0.8996, 0.4431], ["O", 0.3727, 0.3334, 0.3237], ["O", 0.1378, 0.6861, 0.4715], ["O", 0.2514, 0.2422, 0.6667], ["O", 0.7399, 0.1937, 0.5972], ["O", 0.3123, 0.7066, 0.9973], ["Zr", 0.833, 0.16, 0.7658], ["Zr", 0.0483, 0.243, 0.9265], ["O", 0.6768, 0.8011, 0.5995], ["O", 0.3373, 0.5335, 0.808], ["O", 0.5574, 0.3327, 0.4651], ["Si", 0.849, 0.4879, 0.4033], ["O", 0.7713, 0.6151, 0.0362], ["O", 0.9847, 0.1403, 0.5203], ["O", 0.8141, 0.6003, 0.4931], ["O", 0.7286, 0.7543, 0.832], ["Zr", 0.9595, 0.7194, 0.4438], ["Zr", 0.4551, 0.0205, 0.5698], ["O", 0.8511, 0.8007, 0.3247], ["O", 0.1923, 0.361, 0.1604], ["O", 0.4439, 0.3869, 0.6902], ["O", 0.7759, 0.9829, 0.4702], ["O", 0.7556, 0.488, 0.2926], ["O", 0.6101, 0.9943, 0.6701], ["Zr", 0.268, 0.7646, 0.81], ["O", 0.3654, 0.4312, 0.999], ["O", 0.238, 0.9718, 0.1339], ["Zr", 0.3385, 0.0537, 0.008], ["O", 0.4821, 0.1895, 0.6339], ["Zr", 0.7648, 0.657, 0.6648], ["O", 0.2613, 0.0263, 0.5647], ["O", 0.6786, 0.1091, 0.0679], ["O", 0.9872, 0.533, 0.3716], ["O", 0.7152, 0.1894, 0.2966], ["O", 0.1581, 0.322, 0.4446], ["Zr", 0.5991, 0.2528, 0.9892], ["Zr", 0.8456, 0.1791, 0.1376], ["Zr", 0.1733, 0.5125, 0.4453], ["Zr", 0.1129, 0.2504, 0.2682], ["O", 0.1202, 0.6669, 0.8281], ["Si", 0.7891, 0.9301, 0.3272], ["O", 0.7652, 0.3423, 0.0713], ["O", 0.0921, 0.7904, 0.1682], ["O", 0.1474, 0.8781, 0.6882], ["O", 0.7588, 0.8647, 0.0482], ["O", 0.2527, 0.9352, 0.8934], ["Zr", 0.5372, 0.2307, 0.3051], ["O", 0.6566, 0.9386, 0.275], ["Zr", 0.617, 0.323, 0.6433], ["O", 0.3969, 0.9234, 0.7221]]}, "structure_after_r2scan": {"lattice_angstrom": [[11.371, -0.018, 0.07], [-0.018, 11.036, 0.158], [0.07, 0.158, 10.982]], "sites_fractional": [["O", 0.0365, 0.1606, 0.1065], ["O", 0.5038, 0.5725, 0.148], ["O", 0.3324, 0.4884, 0.5151], ["O", 0.1856, 0.0974, 0.3102], ["Zr", 0.2179, 0.0523, 0.7449], ["Zr", 0.366, 0.2952, 0.5204], ["N", 0.0475, 0.1069, 0.7467], ["Zr", 0.081, 0.952, 0.2481], ["O", 0.5762, 0.7569, 0.9982], ["O", 0.9295, 0.2637, 0.2794], ["Zr", 0.2687, 0.7585, 0.1678], ["O", 0.2274, 0.1684, 0.9074], ["Zr", 0.4341, 0.5738, 0.6573], ["O", 0.9205, 0.7688, 0.6133], ["O", 0.4398, 0.2124, 0.9189], ["Zr", 0.0608, 0.2788, 0.6137], ["Zr", 0.0445, 0.5124, 0.7912], ["Zr", 0.9925, 0.9597, 0.6206], ["O", 0.4547, 0.0953, 0.1581], ["Zr", 0.5889, 0.9315, 0.1088], ["O", 0.8639, 0.5552, 0.7859], ["Zr", 0.8066, 0.4104, 0.8935], ["O", 0.409, 0.8848, 0.4515], ["Si", 0.7228, 0.7457, 0.9801], ["O", 0.625, 0.5214, 0.655], ["O", 0.8784, 0.1628, 0.9482], ["O", 0.4295, 0.8574, 0.1853], ["O", 0.6159, 0.4708, 0.9521], ["N", 0.4321, 0.1272, 0.4118], ["N", 0.8344, 0.9792, 0.7019], ["Zr", 0.5522, 0.8618, 0.8093], ["N", 0.6885, 0.2741, 0.8264], ["O", 0.3103, 0.7108, 0.6285], ["Zr", 0.6691, 0.4963, 0.1438], ["N", 0.4791, 0.7011, 0.79], ["O", 0.9699, 0.4094, 0.9596], ["O", 0.4979, 0.9728, 0.9451], ["O", 0.0891, 0.4721, 0.6151], ["O", 0.2674, 0.5913, 0.265], ["N", 0.9361, 0.3147, 0.7547], ["Zr", 0.3591, 0.446, 0.1845], ["Zr", 0.4651, 0.5942, 0.9535], ["Zr", 0.8342, 0.1958, 0.4353], ["Si", 0.7316, 0.9346, 0.6056], ["O", 0.2312, 0.8614, 0.3286], ["O", 0.1553, 0.3778, 0.8491], ["O", 0.5422, 0.3441, 0.1576], ["Zr", 0.3569, 0.0006, 0.2953], ["O", 0.8818, 0.3636, 0.4876], ["Zr", 0.3265, 0.3433, 0.8416], ["Zr", 0.2396, 0.8408, 0.5182], ["O", 0.8862, 0.0166, 0.2559], ["O", 0.0423, 0.901, 0.4422], ["O", 0.3772, 0.3413, 0.3298], ["O", 0.1378, 0.6871, 0.4754], ["O", 0.2408, 0.2487, 0.6619], ["O", 0.7397, 0.2034, 0.5967], ["O", 0.3183, 0.7033, 0.9986], ["Zr", 0.8317, 0.1587, 0.7648], ["Zr", 0.0483, 0.2358, 0.9206], ["O", 0.6837, 0.797, 0.5906], ["O", 0.3374, 0.5377, 0.8094], ["O", 0.5566, 0.3336, 0.4698], ["Si", 0.8622, 0.4851, 0.4045], ["O", 0.7686, 0.6222, 0.0464], ["O", 0.983, 0.1347, 0.5169], ["O", 0.8241, 0.5905, 0.5008], ["O", 0.7264, 0.7538, 0.8304], ["Zr", 0.9624, 0.7201, 0.4474], ["Zr", 0.4539, 0.017, 0.5686], ["O", 0.8479, 0.7959, 0.3313], ["O", 0.1983, 0.3663, 0.1621], ["O", 0.4371, 0.3859, 0.6913], ["O", 0.7775, 0.986, 0.4667], ["O", 0.7634, 0.4795, 0.3001], ["O", 0.6102, 0.9891, 0.6627], ["Zr", 0.2689, 0.7595, 0.811], ["O", 0.3749, 0.4287, 0.0003], ["O", 0.2397, 0.9773, 0.1316], ["Zr", 0.343, 0.0529, 0.0013], ["O", 0.4748, 0.1849, 0.6406], ["Zr", 0.7602, 0.6502, 0.6663], ["O", 0.264, 0.0289, 0.5645], ["O", 0.6753, 0.1101, 0.0708], ["O", 0.992, 0.5419, 0.3645], ["O", 0.7137, 0.1873, 0.3015], ["O", 0.1503, 0.3283, 0.4356], ["Zr", 0.5921, 0.2543, 0.9948], ["Zr", 0.8432, 0.175, 0.1355], ["Zr", 0.1763, 0.5176, 0.4358], ["Zr", 0.1085, 0.2537, 0.2623], ["O", 0.123, 0.6625, 0.8293], ["Si", 0.7879, 0.9261, 0.3258], ["O", 0.7616, 0.3403, 0.0746], ["O", 0.0939, 0.7987, 0.1657], ["O", 0.1464, 0.8774, 0.6885], ["O", 0.7523, 0.8723, 0.043], ["O", 0.254, 0.9324, 0.8927], ["Zr", 0.5416, 0.2366, 0.3145], ["O", 0.6568, 0.931, 0.2769], ["Zr", 0.6073, 0.3171, 0.6526], ["O", 0.3983, 0.9198, 0.7239]]}, "run_times": ["r²SCAN and HSE06 on the channel in our DFT code, 2 runs (3 to 12 atoms): 22 to 28 s each on 16 vCPUs (AMD EPYC, Intel Xeon).", "melt, quench and vibrations of the glass with PET-MAD, 6 runs (102 atoms): 2,022 to 2,582 s each on 4 vCPUs (AMD EPYC).", "r²SCAN relaxation of the glass in our DFT code, 6 runs (102 atoms): 144 to 319 s each on 16 vCPUs (AMD EPYC, Intel Xeon).", "levels of the glass in our DFT code, once with HSE06 and twice with dielectric-dependent PBE0, 6 runs (102 atoms): 202 to 369 s each on 16 vCPUs (AMD EPYC).", "melt and quench of the film with PET-MAD, 16 runs (125 atoms): 2,022 to 3,255 s each on 4 vCPUs (AMD EPYC).", "relaxation of the sheet on the film with PET-MAD and D3, 16 runs (161 atoms): 455 to 691 s each on 4 vCPUs (AMD EPYC).", "r²SCAN+rVV10 relaxation of the stack in our DFT code, 16 runs (161 atoms): 67 to 342 s each on 16 vCPUs (AMD EPYC, Intel Xeon)."]}